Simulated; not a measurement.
{"formula": "Nb3CrMn2", "space_group": "P4/mmm", "property": "magnetic ground state among collinear orders", "method": {"name": "r²SCAN", "program": "dft", "known_error": "On metals of V to Ni other than oxides and halides in our tests, it told rightly whether a magnet has a net moment or is an antiferromagnet in 82 of 96, made strong magnets' net moments 14% too large on average, and gave moments to 13 of 22 that have no magnetic order. Its competing phases and elements may have used any of our builds. Put on one zero, their energies agreed within 0.13 meV per atom in nine of ten, but about one magnetic run in fifty ended in another state."}, "notes": ["The moments are spins alone, and a site's is that within a sphere whose radius is about 0.4 of its atom's shortest bond.", "A label such as Nb1 counts that element's sites, in the structure's order.", "Moments that are too large can reverse the polarisation's sign, as they do in iron.", "r²SCAN puts the magnetic metals Cr, Fe and Co too low in energy beside many of their compounds, so one that has been made can seem unstable, most of all where that element is among its competing phases.", "In our tests r²SCAN made most magnetic metals' net moments too large, a few by over half. A weak moment can be several times too large, and even a large one may not be real."], "caution": "Some of these results are doubtful; see the notes after them.", "values": {"magnetic_order": "ferromagnetic", "kind_of_order_is_decided_in_this_method": true, "net_moment_μB_per_formula_unit": 0.77, "magnetisation_T": 0.1, "site_moments_μB": {"Nb1": -0.13, "Nb2": -0.25, "Cr": 1.03, "Mn": 0.29}, "spin_polarisation_at_fermi_level_percent": -27, "list_of_orders": [{"order": "parallel spins", "energy_meV_per_magnetic_atom": 0}, {"order": "spins opposed in none of the Cr–Cr pairs at 3.07 Å, none at 4.34 Å and all at 9.22 Å", "energy_meV_per_magnetic_atom": 29}, {"order": "spins opposed in half of the Cr–Cr pairs at 3.07 Å, all at 4.34 Å and none at 9.22 Å (0.5 μB on Cr)", "energy_meV_per_magnetic_atom": 72}, {"order": "spins opposed in half of the Cr–Cr pairs at 3.07 Å, all at 4.34 Å and all at 9.22 Å (0.6 μB on Cr)", "energy_meV_per_magnetic_atom": 72}]}, "structure": {"cell": {"a": 3.066, "c": 9.221}, "sites": [["Nb", "1a", 0, 0, 0], ["Nb", "2g", 0, 0, 0.3307], ["Cr", "1d", 0.5, 0.5, 0.5], ["Mn", "2h", 0.5, 0.5, 0.1644]], "relaxed_in": "r²SCAN", "starting_structure": "a calculated one from the Alexandria database"}, "ground_state": {"method": "r²SCAN", "program": "dft", "energy_above_hull_meV_per_atom": 93}, "notes_on_the_results": {"notes": ["By their coarse meshes of k-points, the list's energies can be several meV off.", "The polarisation is averaged over about 0.1 eV, and is negative since it favours the minority spin.", "This is the lowest state found from 20 collinear starts. The list's distances and energies, per Cr, are from rougher runs with fewer k-points, on the structure relaxed from parallel spins. With the two compared states relaxed and with the full k-points, the best other state lies 25 meV per Cr higher. The list leaves out further states, from +76 up."]}}